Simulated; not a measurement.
{"formula": "AcHg2Al2", "space_group": "P4/nmm", "property": "orbital make-up of the electronic states", "method": {"name": "r²SCAN, with Löwdin's projections of the states", "program": "our DFT code", "known_error": "In our tests on 61 crystals, our DFT code and VASP agreed within 0.05 eV on a centre and 1 point on a share nine times in ten, but another choice of orbitals often changes a share by 10 to 60% of itself, and typically moves a centre by 0.1 eV, or by 0.3 for an early metal's d and 0.7 for a metal's p."}, "notes": ["Our DFT code projects the states on free atoms' orbitals, made orthogonal by Löwdin's method, and our own script averages over energy, so counts and shares are approximate.", "A shell's centre is the mean energy of the middle 80% of its filled states, over all its element's atoms, and its marks are the means around their 10% and 90% points. Its count includes its share of the bonds, so a formally empty shell has one too.", "Energies are from the Fermi level, and states are counted down to −12 eV, or −17 for Ac 6d, Hg 5d and Al 3p. A shell may have gaps between its marks, so its centre is a mean and needn't be a level. Weight in a distant band can pull a mark far out, and the centre too.", "Densities of states are of both spins, and are converged to about 5%, except beside narrow peaks and in dips. Those at the Fermi level are averaged over about 0.1 eV, so beside a steep edge they take in its tail.", "The rest of the states lies in shells that aren't named, such as most elements' outer s, or in no orbital, as between the atoms. Most metals' empty p shells aren't projected on, so their neighbours' counts and shares take in part of that weight.", "The d shell of Ac is wide enough to take in part of the neighbours' states, so its weight in the filled states and at the Fermi level can be too high.", "The f shell of Ac is empty in the free atom, so its count is mixed in from other states, and its weight in the filled states and at the Fermi level depends much on the projection.", "These states are calculated without spin–orbit coupling, which would split Hg 5d."], "structure": {"origin_choice": 2, "cell": {"a": 4.611, "c": 11.153}, "sites": [["Ac", "2c", 0.25, 0.25, 0.2485], ["Hg", "2a", 0.75, 0.25, 0], ["Hg", "2c", 0.25, 0.25, 0.6315], ["Al", "2b", 0.75, 0.25, 0.5], ["Al", "2c", 0.25, 0.25, 0.8683]], "relaxed_in": "r²SCAN", "starting_structure": "a calculated one from the Alexandria database"}, "values": {"filled_shells": {"Ac 6d": {"electrons_per_atom": 2.5, "centre_eV": -2.57, "lower_mark_eV": -7.6, "upper_mark_eV": -0.4}, "Ac 5f": {"electrons_per_atom": 0.5, "centre_eV": -3.16, "lower_mark_eV": -8.0, "upper_mark_eV": -0.4}, "Hg 5d": {"electrons_per_atom": 9.8, "centre_eV": -8.17, "lower_mark_eV": -8.7, "upper_mark_eV": -7.5}, "Al 3p": {"electrons_per_atom": 2.6, "centre_eV": -3.18, "lower_mark_eV": -8.5, "upper_mark_eV": -0.7}}, "states_at_the_fermi_level_per_eV_per_atom": 0.31, "mean_states_per_eV_per_atom_in_ranges_from_the_fermi_level": {"−1.5 to 0 eV": 0.48, "−0.3 to 0 eV": 0.32, "0 to 0.3 eV": 0.3, "0 to 1.5 eV": 0.3}, "shares_at_the_fermi_level_percent": {"Al 3p": 37, "Ac 6d": 33, "Ac 5f": 7, "Hg 5d": 3, "the rest": 20}, "states_at_the_fermi_level_per_eV_per_atom_of_its_element": {"Ac 6d": 0.51, "Ac 5f": 0.11, "Hg 5d": 0.026, "Al 3p": 0.29}}, "ground_state": {"method": "r²SCAN", "program": "our DFT code", "energy_above_hull_meV_per_atom": 0, "magnetic_order": "none"}, "notes_on_the_results": {"notes": ["Within 1.5 eV of the Fermi level the density of states, per eV and atom and averaged over about 0.1 eV, is highest (0.67) at −1.35 eV. It stays above half of that from −2.33 to −0.28 eV, which reaches beyond those 1.5 eV. Within 1.5 eV of the Fermi level it is lowest (0.17) at +0.85 eV."]}, "run_times": {"this_property": ["Our DFT code, r²SCAN single point with density of states (10 atoms, 256 k-points, 1,176-point k-mesh for the density of states): 20 s on 16 vCPUs (Intel Xeon)."]}}